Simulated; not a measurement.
{"step": "Ta(NH)Cl2* → Ta(HCl)NCl*", "face": "ε-TaN(10-11)", "about": "Part of a network of reactions for the thermal atomic layer deposition of TaN on itself. The slab was cut from the crystal at rev-vdW-DF2's lattice (a = 5.210, c = 2.913 Å), and is 9.2 Å thick, with its lowest 58% of atoms held and N outermost. In rev-vdW-DF2 it had the lowest surface energy of 12 endings with the film's own formula, of 4 low-index faces that aren't polar, each in its smallest cell. In rev-vdW-DF2's tests of this slab with Cl, CO and an adatom, a finer k-mesh than the energies' moved an energy of adsorption by up to 0.02 eV (0.7%), a wider cell (where the site was the same) by 0.006 eV (0.3%), and more held layers by 0.03 eV (1.1%), where the percentages are of those energies' mean size. Vibrations are taken on a rigid slab, so by the reduced mass the stretch of a bond to one of its N, other than H's, can be a quarter or more too low. The film is taken to be this form of the crystal, though it may grow in another, or be amorphous.", "method": "Plane-wave PAW DFT in our DFT code. rev-vdW-DF2 made the structures and vibrations, from starts that learned potentials proposed, and r²SCAN+rVV10, optB88-vdW and RPBE are single points on those structures. optB88-vdW is close kin to rev-vdW-DF2, so their agreement shows little, and RPBE has no dispersion, so it binds large fragments too weakly. A star marks what is adsorbed. Each fragment is alone in its cell on a clean face, where a film that grows is crowded and rough. Energies are electronic, with no zero-point energy unless they say so. The slab is Ta48N48, with its lowest 56 atoms held, in a cell of 1.12 nm² by 27.5 Å, with a dipole correction. Its k-mesh is 2×2 shifted for structures and 3×3 shifted for energies, which are extrapolated from a Gaussian smearing of 0.2 eV. Each energy had a search for lower electronic states. rev-vdW-DF2's also tested for a magnet, and the other methods have spin only where it found one. Wavenumbers are with the slab held still, so by the reduced mass the stretch of a bond to one of its atoms is too low, by up to about half where that atom is much the lighter. Reactants and products are each at their lowest found, and apart, from runs that aren't among those timed here. Atoms count as bonded within 1.22 times the sum of their covalent radii plus 0.1 Å, and hollows of different stacking aren't told apart.", "search": "The learned potential PET-MAD began 18 scans and 40 guesses with the bonds half made, and refined the lowest, which it also tried at 24 other places. Another learned potential climbed from 32 copies of the lowest tops. DFT tried 3 of the lowest paths, and a lower one may exist. Moves between sites and conformers are taken to be faster than the step. One calculator jumped between all these structures, which is the likely cause of any warning on its trajectory's energy.", "known_errors": ["Against 15 barriers of small molecules on Ru, Rh, Ir and NiAl, derived from measurements (three are those of functionals that match molecular beams, one of them RPBE), the mean absolute error was 0.41 eV (46% of the mean size) in rev-vdW-DF2, 0.50 (55%) in r²SCAN+rVV10, 0.35 (39%) in optB88-vdW and 0.16 (18%) in RPBE. On average rev-vdW-DF2 put the 7 from the gas 0.56 eV (77%) too low, the 5 splittings on the surface 0.29 eV (31%) too low and the 3 recombinations 0.28 eV (22%) too high. In rev-vdW-DF2, 29 differences between them of over 0.2 eV (0.87 on average) were 58% off, and 86% had the right sign. So rev-vdW-DF2 missed our pass mark (0.2 eV and 25%, with differences under 50% off and 85% right in sign). RPBE met it. Trends between faces are barely tested. No measured case had a halogen, a precursor or a large ligand, or was on Mo or a silicide.", "In all 26 whole reactions that were checked against tabulated enthalpies (of metal halides, carbonyls and RuO₄), all four methods put the way from the gaseous precursor to the film too far uphill, by a mean 1.6 to 1.9 eV a molecule (47% to 57% of the mean size). Their spread doesn't show this error, and how it's shared among the steps is unknown.", "A random 162 steps were searched again on PET-MAD alone, about three times as hard and from another seed. In rev-vdW-DF2 its top was over 0.1 eV lower (about 14% of a typical barrier) in 24, and that much higher in 11. Only 10 of the lower ones were converged saddles that lead to the products, and those were at most 0.5 eV lower.", "As a test of the program alone, VASP made r²SCAN+rVV10 single points on the same structures for 1099 steps of smaller fragments without spin. Its barriers differed from our DFT code's by a mean 0.004 eV (0.6% of their mean size), and by at most 0.03."], "outcome": "On the lowest proposed path DFT couldn't converge this step's saddle, so the barrier is only an estimate, which may be too high or too low. The top is no stationary point: DFT relaxed it with its reacting coordinates held where PET-MAD's path was highest, and with springs on any other bond within the adsorbate that was about to part. ", "reaction_energy_eV": {"rev-vdW-DF2": 2.32, "r²SCAN+rVV10": 2.54, "optB88-vdW": 2.41, "RPBE": 2.38, "range": "0.22 eV, 9% of their mean size (0.22 eV without RPBE)", "signs": "agree"}, "in_rev-vdW-DF2": {"apart": {"Ta(NH)Cl2*": "Ta to 1 N and 4 Ta; Cl to 1 Ta; N to 2 Ta", "Ta(HCl)NCl*": "Ta to 2 N and 4 Ta; Cl to 1 Ta; N to 2 Ta"}, "at_the_top": {"bonds_to_the_slab_Å": {"Ta1–N(s)": [2.18], "Ta1–Ta(s)": [2.77, 2.92, 3.14, 3.16], "N4–Ta(s)": [2.06, 2.22]}, "own_bonds_Å": {"Ta1–Cl2": 2.96, "Ta1–Cl3": 2.33, "Ta1–N4": 1.94, "Cl2–H5": 1.35}, "bader_charge_e": -0.66, "bader_charges_e": {"Ta1": 1.45, "Cl2": -0.42, "Cl3": -0.6, "N4": -1.47, "H5": 0.38}, "work_function_eV": {"clean": 4.28, "with_it": 5.0}, "d_band_centre_of_the_bonded_atoms_when_clean_eV": 0.9, "largest_move_of_a_slab_atom_Å": 0.28, "wavenumbers_cm-1": "139i 24 43 53 75 107 123 153 310 335 361 570 580 662 2038", "structure_Å": "Ta1 0.00 0.00 1.27; Cl2 -2.35 -0.34 3.03; Cl3 1.36 0.24 3.15; N4 -1.36 1.33 0.86; H5 -2.28 0.72 2.20; Ta(s) 0.99 0.19 -1.31; Ta(s) -2.45 0.21 -0.72; Ta(s) -0.38 2.62 -0.42; Ta(s) -0.41 -2.28 -0.50; N(s) 1.32 -1.32 0.15"}}, "notes": ["Past the top further bonds part, to give TaNCl* + HCl*, so the path doesn't end at the equation's products, and any backward rate follows only from detailed balance.", "In RPBE the top lies below the reactants or the products, so the barrier is only the rise to the higher of those."], "run_times": ["a search for a fragment's poses with the learned potential PET-MAD (101 atoms): 593 s on 16 vCPUs (AMD EPYC).", "a search for a step's saddles with the learned potential PET-MAD (101 atoms): 1,766 s on 16 vCPUs (Intel Xeon).", "rev-vdW-DF2 search for a saddle and its ends in our DFT code, with the learned potential PET-MAD choosing the steps, 2 runs (101 atoms): 2,615 to 7,684 s each on 16 vCPUs (AMD EPYC, Intel Xeon).", "rev-vdW-DF2 relaxation of a slab in our DFT code (96 atoms): 72 s on 16 vCPUs (AMD EPYC).", "rev-vdW-DF2 single point on a slab in our DFT code, with a search for lower electronic states, 3 runs (96 to 101 atoms): 88 to 1,877 s each on 16 vCPUs (AMD EPYC, Intel Xeon).", "r²SCAN+rVV10 single point on a slab in our DFT code, with a search for lower electronic states, 2 runs (96 to 101 atoms): 280 to 483 s each on 16 vCPUs (AMD EPYC, Intel Xeon).", "optB88-vdW single point on a slab in our DFT code, with a search for lower electronic states, 2 runs (96 to 101 atoms): 127 to 134 s each on 16 vCPUs (AMD EPYC, Intel Xeon).", "RPBE single point on a slab in our DFT code, with a search for lower electronic states, 2 runs (96 to 101 atoms): 103 to 155 s each on 16 vCPUs (Intel Xeon).", "searches for saddles and their ends with a learned potential, and not DFT (101 atoms): 19 s on one shared H100.", "rev-vdW-DF2 force constants of an adsorbate by finite differences in our DFT code (101 atoms): 1,133 s on 16 vCPUs (Intel Xeon)."]}